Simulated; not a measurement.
{"formula": "HfZr2Ni3PdAs4", "space_group": "Pm", "property": "orbital make-up of the electronic states", "method": {"name": "r²SCAN, with Löwdin's projections of the states", "program": "our DFT code", "known_error": "In our tests on 61 crystals, our DFT code and VASP agreed within 0.05 eV on a centre and 1 point on a share nine times in ten, but another choice of orbitals often changes a share by 10 to 60% of itself, and typically moves a centre by 0.1 eV, or by 0.3 for an early metal's d and 0.7 for a metal's p."}, "notes": ["Our DFT code projects the states on free atoms' orbitals, made orthogonal by Löwdin's method, and our own script averages over energy, so counts and shares are approximate.", "A shell's centre is the mean energy of the middle 80% of its filled states, over all its element's atoms, and its marks are the means around their 10% and 90% points. Its count includes its share of the bonds, so a formally empty shell has one too.", "Energies are from the Fermi level, and states are counted down to −12 eV, or −17 for Hf 5d, Zr 4d, As 4s and As 4p. A shell may have gaps between its marks, so its centre is a mean and needn't be a level. Weight in a distant band can pull a mark far out, and the centre too.", "Densities of states are of both spins, and are converged to about 5%, except beside narrow peaks and in dips. Those at the Fermi level are averaged over about 0.1 eV, so beside a steep edge they take in its tail.", "The rest of the states lies in shells that aren't named, such as most elements' outer s, or in no orbital, as between the atoms. Most metals' empty p shells aren't projected on, so their neighbours' counts and shares take in part of that weight.", "These states are calculated without spin–orbit coupling, which would split Hf 5d."], "values": {"filled_shells": {"Hf 5d": {"electrons_per_atom": 3.1, "centre_eV": -3.23, "lower_mark_eV": null, "upper_mark_eV": -0.8}, "Zr 4d": {"electrons_per_atom": 3.2, "centre_eV": -3.0, "lower_mark_eV": -7.8, "upper_mark_eV": -0.7}, "Ni 3d": {"electrons_per_atom": 8.9, "centre_eV": -2.17, "lower_mark_eV": -4.0, "upper_mark_eV": -1.0}, "Pd 4d": {"electrons_per_atom": 9.1, "centre_eV": -4.17, "lower_mark_eV": -5.8, "upper_mark_eV": -2.0}, "As 4s": {"electrons_per_atom": 1.5, "centre_eV": -12.19, "lower_mark_eV": -13.0, "upper_mark_eV": -8.2}, "As 4p": {"electrons_per_atom": 3.8, "centre_eV": -4.34, "lower_mark_eV": -6.5, "upper_mark_eV": -1.4}}, "states_at_the_fermi_level_per_eV_per_atom": 0.16, "mean_states_per_eV_per_atom_in_ranges_from_the_fermi_level": {"−1.5 to 0 eV": 0.64, "−0.3 to 0 eV": 0.16, "0 to 0.3 eV": 0.47, "0 to 1.5 eV": 0.47}, "shares_at_the_fermi_level_percent": {"Zr 4d": 31, "Ni 3d": 29, "As 4p": 17, "Hf 5d": 12, "Pd 4d": 5, "As 4s": 1, "the rest": 5}, "states_at_the_fermi_level_per_eV_per_atom_of_its_element": {"Hf 5d": 0.2, "Zr 4d": 0.27, "Ni 3d": 0.17, "Pd 4d": 0.088, "As 4s": 0.006, "As 4p": 0.072}}, "structure": {"cell": {"a": 6.476, "b": 3.83, "c": 7.325, "beta": 90.62}, "sites": [["Hf", "1a", 0, 0, 0], ["Zr", "1b", 0.0536, 0.5, 0.3726], ["Zr", "1b", 0.5459, 0.5, 0.5132], ["Ni", "1a", 0.3693, 0, 0.2493], ["Ni", "1b", 0.1457, 0.5, 0.7545], ["Ni", "1b", 0.6595, 0.5, 0.1366], ["Pd", "1a", 0.8805, 0, 0.6296], ["As", "1a", 0.2729, 0, 0.5865], ["As", "1a", 0.7492, 0, 0.2998], ["As", "1b", 0.2935, 0.5, 0.0603], ["As", "1b", 0.7483, 0.5, 0.8306]], "relaxed_in": "r²SCAN", "starting_structure": "a calculated one from the Open Quantum Materials Database"}, "ground_state": {"method": "r²SCAN", "program": "our DFT code", "energy_above_hull_meV_per_atom": 47, "magnetic_order": "none"}, "notes_on_the_results": {"notes": ["Part of Hf 5d lies far down, among the s bands, which pull its lower mark down to −8.6 eV, so that isn't given as a value.", "Within 1.5 eV of the Fermi level the density of states, per eV and atom and averaged over about 0.1 eV, is highest (1.08) at the lower end of that range. Within 1.5 eV of the Fermi level it is lowest (0.14) at −0.05 eV."]}, "run_times": {"this_property": ["Our DFT code, r²SCAN single point with density of states (11 atoms, 270 k-points, 1,530-point k-mesh for the density of states): 2.8 min on 16 vCPUs (Intel Xeon)."]}}